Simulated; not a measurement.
{"formula": "Y4CoZn3", "space_group": "P4/mmm", "property": "altermagnetism and spin splitting", "method": {"name": "r²SCAN", "program": "dft", "known_error": "Its classing of a given order agreed with a second analysis for all 137 antiferromagnets in our tests, so it is as sure as the calculated order and structure."}, "notes": ["The remaining notes are on the crystal's structure and ground state.", "r²SCAN can give a metal moments that are too large, or that the real one lacks, and can choose the wrong order."], "caution": "The crystal's structure or ground state is in some doubt; see the notes after the results.", "structure": {"cell": {"a": 3.516, "c": 14.165}, "sites": [["Y", "2g", 0, 0, 0.1155], ["Y", "2g", 0, 0, 0.3727], ["Co", "1c", 0.5, 0.5, 0], ["Zn", "1d", 0.5, 0.5, 0.5], ["Zn", "2h", 0.5, 0.5, 0.2448]], "relaxed_in": "r²SCAN", "starting_structure": "a calculated one from the Alexandria database"}, "values": {"is_altermagnet": false, "largest_spin_moment_within_a_sphere_μB": 1.55}, "ground_state": {"method": "r²SCAN", "program": "dft", "energy_above_hull_meV_per_atom": 0, "magnetic_order": "antiferromagnetic", "kind_of_order_is_decided_in_this_method": false}, "notes_on_the_results": {"notes": ["In the calculated order, spins are parallel out to 14.06 Å, and opposed in half of the Co–Co pairs at 14.16 Å and in none at 14.50 Å. The real crystal's pattern can be another.", "It isn't an altermagnet, since a translation takes one spin's atoms to the other's, which makes the two spins' bands the same at every k-point. None of the orders that were searched is one.", "The remaining notes are on the crystal's structure and ground state.", "The magnetic order is undecided, since the lowest states are too close to rank with confidence."]}}